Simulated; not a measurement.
{"formula": "Zn2ScSbO6", "space_group": "R3", "property": "lattice thermal conductivity", "of": {"temperature_K": 300}, "method": {"name": "the phonons' Boltzmann equation with three-phonon, four-phonon and isotope scattering, and wave-like tunnelling between branches, on forces from r²SCAN", "program": "The DFT code, phono3py 4.13 and FourPhonon 1.3, with our own scripts for the force constants", "known_error": "In our test of r²SCAN near 300 K on 44 crystals that are bonded in three dimensions, it lay typically 13% above single crystals' measured values and 50% above polycrystals', and one in ten was off by a factor of 2."}, "notes": ["The crystal is taken as perfectly ordered, and any mixing of its elements on one kind of site, as in a solid solution, would usually lower the conductivity, and greatly if their masses differ widely.", "The conductivity is a mean over directions, for the perfect lattice as it is at 0 K, whether or not that survives to this temperature.", "The force constants were fitted to the forces in 142 randomly displaced supercells, with Born charges found by perturbation theory with r²SCAN.", "The strongest bonds set the cubic forces' share, which says little of a loosely held atom.", "The carriers' medians are weighted by the heat that each mode carries, and that of the free path needn't be the product of the other two. These medians follow whichever modes still carry the heat, so more scattering can raise them.", "Branches are counted from the lowest at each wavevector.", "The phonons' mesh has 1,089 wavevectors, and a listed mode's share of the heat is that of all its equivalent wavevectors together. The modes nearest Γ also stand for the longer waves that the mesh misses, so their shares, and those of the lowest frequencies, depend on the mesh. The four-phonon rates are sampled at random, so the lifetime and share of a mode that is scattered mostly that way can be far off.", "Tunnelling between branches is in the conductivity, and is left out of the shares of the heat and of the medians.", "An element's sites are numbered in the order in which the structure lists them.", "Wavevectors q are in the reciprocal axes of the conventional cell.", "The values leave out spin–orbit coupling.", "The remaining notes are on the crystal's structure and ground state.", "The gap in r²SCAN is typically 20 to 30% too narrow, by our tests."], "structure": {"cell": {"a": 5.23, "c": 14.038}, "sites": [["Zn", "3a", 0, 0, 0], ["Zn", "3a", 0, 0, 0.4947], ["Sc", "3a", 0, 0, 0.2173], ["Sb", "3a", 0, 0, 0.7124], ["O", "9b", 0.0327, 0.3396, 0.7845], ["O", "9b", 0.0414, 0.6777, 0.2891]], "relaxed_in": "r²SCAN", "starting_structure": "a calculated one, made by putting other elements into a structure from the Materials Project or the Crystallography Open Database and relaxing it with the learned potential PET-OMat"}, "values": {"conductivity_W_per_m_K": 4.6, "conductivity_by_axis_W_per_m_K": {"a": 4.7, "b": 4.7, "c": 4.5}, "isotopically_pure_conductivity_W_per_m_K": 4.7, "conductivity_in_100_nm_grains_W_per_m_K": 3.2, "conductivity_by_axis_within_one_100_nm_grain_W_per_m_K": {"a": 3.2, "b": 3.2, "c": 3.1}, "frequency_below_which_heat_is_carried_in_100_nm_grains_cm-1": {"50%": 79, "90%": 278}, "percent_of_heat_by_the_lowest_three_branches_in_100_nm_grains": 65, "lattice_thermal_diffusivity_mm2_per_s": 1.6, "isochoric_heat_capacity_MJ_per_m3_K": 2.88, "heat_carriers": {"median_free_path_nm": 43, "median_speed_km_per_s": 3.4, "median_lifetime_ps": 10, "percent_of_heat_capacity_that_carries_half_the_heat": 0.38}, "frequency_below_which_heat_is_carried_cm-1": {"50%": 60, "90%": 214}, "percent_of_heat_by_frequency_cm-1": {"0 to 50": 40, "50 to 100": 36, "100 to 150": 7, "150 to 200": 7, "200 to 250": 2, "250 to 300": 4, "over 300": 5}, "percent_of_heat_by_branch": {"1": 21, "2": 33, "3": 23, "4": 3, "5": 2, "6": 1, "7 to 30": 17}, "modes_that_carry_the_most_heat": [{"branch": 3, "at": "q = (1/11, 0, 0)", "equivalent_wavevectors": 6, "frequency_cm-1": 49, "speed_km_per_s": 7.2, "lifetime_ps": 21, "percent_of_heat": 8.7}, {"branch": 2, "at": "q = (1/11, 0, 0)", "equivalent_wavevectors": 6, "frequency_cm-1": 27, "speed_km_per_s": 3.9, "lifetime_ps": 56, "percent_of_heat": 6.7}, {"branch": 1, "at": "q = (1/11, 0, 0)", "equivalent_wavevectors": 6, "frequency_cm-1": 24, "speed_km_per_s": 3.5, "lifetime_ps": 44, "percent_of_heat": 4.3}, {"branch": 3, "at": "q = (0, 0, 1/3)", "equivalent_wavevectors": 2, "frequency_cm-1": 53, "speed_km_per_s": 6.4, "lifetime_ps": 27, "percent_of_heat": 4.1}, {"branch": 2, "at": "q = (1/11, 0, 1/3)", "equivalent_wavevectors": 6, "frequency_cm-1": 39, "speed_km_per_s": 3.6, "lifetime_ps": 31, "percent_of_heat": 3.2}, {"branch": 3, "at": "q = (0, 1/11, 1/3)", "equivalent_wavevectors": 6, "frequency_cm-1": 71, "speed_km_per_s": 6.2, "lifetime_ps": 10, "percent_of_heat": 3.2}, {"branch": 2, "at": "q = (0, 1/11, 1/3)", "equivalent_wavevectors": 6, "frequency_cm-1": 39, "speed_km_per_s": 3.5, "lifetime_ps": 30, "percent_of_heat": 3.0}, {"branch": 3, "at": "q = (1/11, 0, 1/3)", "equivalent_wavevectors": 6, "frequency_cm-1": 70, "speed_km_per_s": 6.2, "lifetime_ps": 9.0, "percent_of_heat": 2.7}], "heat_capacity_weighted_anharmonic_linewidth_percent_of_frequency": 2.7, "cubic_forces_at_classical_thermal_displacements_percent_of_harmonic": 16, "four_phonon_percent_of_heat_carrying_phonons_scattering": 17, "tunnelling_percent_of_conductivity": 10}, "ground_state": {"method": "r²SCAN", "program": "dft", "energy_above_hull_meV_per_atom": 8, "magnetic_order": "none"}, "notes_on_the_results": {"notes": ["The conductivity would be 20% higher without four-phonon scattering, and unchanged in the relaxation-time approximation.", "Our own correction for the longest sound waves, which phono3py's mesh samples poorly, gives 16% of the conductivity.", "The grains' walls are taken to scatter every phonon. The conductivity in grains includes 0.44 W/(m K) of tunnelling, which was calculated again with the walls' scattering added to the modes' widths. The values by axis within one grain include tunnelling.", "Tunnelling isn't calculated again for the mean values without four-phonon scattering and with one isotope of each element, but is held at 0.44 W/(m K).", "By the fitted force constants, the lowest optical mode at Γ is 102 cm⁻¹, moving the atoms mostly along c, with 89% of its kinetic energy on Zn (60% on Zn1 and 30% on Zn2); and the lowest mode of the waves that double the cell, at q = (0, 1/2, 1), is 81 cm⁻¹, with 58% of its kinetic energy on Zn (36% on Zn1 and 22% on Zn2), 21% on Sb and 16% on O. A mode can be low because its atoms are heavy, so these shares needn't show which atom is held most loosely.", "A separate calculation of its harmonic spectrum, by frozen waves, found no imaginary mode at its own wavevectors."]}, "run_times": {"this_property": ["Drawing of randomly displaced supercells: 2 s on 4 vCPUs (AMD EPYC).", "r²SCAN single point, 144 runs: from 9 s (30 atoms, 12 k-points) to 32 s (50 atoms, 2×2×2 k-mesh) on 4 vCPUs (AMD EPYC), summing to 42 min.", "r²SCAN single point, 2 runs (50 atoms, 12 k-points): 8 to 9 s each on 16 vCPUs (AMD EPYC).", "r²SCAN DFPT permittivity and Born charges with their ground state (10 atoms, 98 k-points, further k-points of its own for the field's response): 30 s on 4 vCPUs (Intel Xeon Platinum 8488C).", "phono3py and FourPhonon, phonon Boltzmann transport with three-phonon scattering and randomly sampled four-phonon processes, after a fit of force constants to given forces (10 atoms, 1,089 three-phonon q-points): 5.6 min on 16 vCPUs (AMD EPYC).", "Together these used 4.4 vCPU-hours."]}}